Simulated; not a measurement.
{"material": "Pm-3n Mo₃Si(110) on P6₃/mmc Zr(0001)", "family": "joints between two conductors", "design": {"substrate": "Zr", "film": "Mo3Si", "fit": 1}, "method": "One abrupt interface between two stoichiometric slabs in vacuum, at 0 K, with the film strained to the substrate. Indices are on the axes of each space group's standard setting. Each crystal was relaxed beforehand in r²SCAN+rVV10 in VASP. The learned potential PET-MAD ranked its faces and endings, and with D3 chose the arrangement, and but for magnetic metals and some other magnets set the film's thinning and inner displacements and each slab's far face, which DFT holds as they are. r²SCAN+rVV10 in our DFT code (PAW, 480 eV, dipole correction) relaxed up to 6 Å on each side of the interface, and the same atoms of each slab alone, for up to three pairs of endings. The values are those of the pair with the highest work of separation less the cost of its two cuts, which is the potential's less what the bare slabs gain in DFT.", "check_against_measurements": {"summary": "The works were compared with published values for 30 pairs. The 6 pairs of solid elements, whose values rest on estimated surface energies, were 0.27 J/m² off (root mean square), but the 24 of a metal on a carbide, nitride or boride, mostly measured as liquid drops and then raised by 28% (the median by which the solid metals' calculated surface energies exceed their liquids' measured surface tensions), were 1.3 J/m² too high on average, and their differences hardly beat predicting none (1.15 against 1.26 J/m²). The work functions of 41 faces, nearly all of elements, were 0.31 eV off, and 0.11 eV too low on average. Works between other compounds, and the distance, are unchecked. About a fifth of the library was added after this comparison: most of its magnets, ordered alloys and semimetals, every crystal of over 24 atoms, and those with Pr, Nd or a noble gas.", "properties": {"work of separation": {"bar": "missed, with an error in a change of 1.18 J/m², against a bar of 0.45 and 1.44 for predicting no change", "least_change_taken_as_resolved": "1.45 J/m²"}, "contact potential": {"bar": "missed, with an error in a change of 0.41 eV, against a bar of 0.30 and 0.82 for predicting no change", "least_change_taken_as_resolved": "0.45 eV"}}}, "warnings": ["Nothing tests how far the two crystals would react in time, or whether this interface could be grown. Other faces, endings or oxygen contents can give very different values."], "substrate": {"formula": "Zr", "space_group": "P6_3/mmc", "lattice_lengths_A": [3.236, 3.236, 5.14], "face": "(0001)", "cells_in_the_ending": 1, "outer_planes_before_relaxing": "Zr, Zr at 2.6 Å", "bare_work_function_eV": 4.39}, "film": {"formula": "Mo3Si", "space_group": "Pm-3n", "lattice_lengths_A": [4.884, 4.884, 4.884], "face": "(110)", "cells_in_the_ending": 1, "outer_planes_before_relaxing": "Mo₂, Mo₂ at 0.9 Å, Mo₂ at 1.7 Å, Si₂ at 2.6 Å", "on_the_relaxed_bare_face": "each element's outermost atom lies at a depth of 0.0 Å for Mo and 2.5 Å for Si", "note": "The lattice lengths are the unstrained crystal's, and the bare levels the strained film's.", "bare_work_function_eV": 4.07}, "fit": "3 cells of Mo₃Si(110) on 11 of Zr(0001), with [1-11] along [5-4-10], in 99.8 Å² and 151 atoms; the film is strained by +2.5% and −3.9% in the plane and +0.1% along its normal", "values": {"work_of_separation_J_per_m2": 4.51, "shortest_distance_across_A": 2.54, "contact_potential_eV": -0.32}, "standard_errors": {}, "definitions": {"work_of_separation_J_per_m2": "The energy to part the interface into two relaxed slabs, with the film still strained.", "shortest_distance_across_A": "The shortest distance between an atom of the substrate and one of the film.", "contact_potential_eV": "The film's work function less the substrate's, on the bare faces that join."}, "search": ["the learned potential PET-MAD, with D3's dispersion, relaxed 32 placings of 3 pairs of endings, and has a work of separation of 4.87 J/m² for this one", "Zr ends, before relaxing and in one cell of its face, in Zr, Zr at 2.6 Å", "Mo₃Si ends, before relaxing and in one cell of its face, in Mo₂, Mo₂ at 0.9 Å, Mo₂ at 1.7 Å, Si₂ at 2.6 Å"], "other_endings": ["in the same DFT with Mo₃Si ending in Si, Mo₂ at 0.9 Å, Mo₂ at 1.7 Å, Mo₂ at 2.6 Å (the cut goes through a plane of Si₂, and leaves it partly filled, with Si), which ranks 0.32 J/m² behind: contact potential +0.27 eV and work of separation 4.19 J/m², with a bare work function of 4.65 eV for Mo₃Si and Si–Zr nearest across (its joined cell's furthest atom, of Zr, moved 0.75 Å)", "in the same DFT with Mo₃Si ending in Si₂, Mo₂ at 0.9 Å, Mo₂ at 1.7 Å, Mo₂ at 2.6 Å, which ranks 0.43 J/m² behind: contact potential +0.26 eV and work of separation 4.09 J/m², with a bare work function of 4.65 eV for Mo₃Si and Si–Zr nearest across (its joined cell's furthest atom, of Zr, moved 0.67 Å)"], "bonding": "shortest distance across 2.54 Å (Mo–Zr, the film's atom first); contacts within 1.17 times their covalent radii and 0.7 Å of both atoms' shortest: Mo–Zr 39.1 per nm² at 2.54–3.41 Å", "structure": {"cell_A": [[-1.618, 8.408, 0.0], [-11.327, -2.803, 0.0], [0.0, 0.0, 38.4]], "symbols": "Zr Zr Zr Zr Zr Zr Zr Zr Zr Zr Zr Zr Zr Zr Zr Zr Zr Zr Zr Zr Zr Zr Zr Zr Zr Zr Zr Zr Zr Zr Zr Zr Zr Zr Zr Zr Zr Zr Zr Zr Zr Zr Zr Zr Zr Zr Zr Zr Zr Zr Zr Zr Zr Zr Zr Si Si Mo Mo Mo Mo Mo Mo Si Si Mo Mo Mo Mo Mo Mo Si Si Mo Mo Mo Mo Mo Mo Si Si Mo Mo Mo Mo Mo Mo Si Si Mo Mo Mo Mo Mo Mo Si Si Mo Mo Mo Mo Mo Mo Si Si Mo Mo Mo Mo Mo Mo Si Si Mo Mo Mo Mo Mo Mo Si Si Mo Mo Mo Mo Mo Mo Si Si Mo Mo Mo Mo Mo Mo Si Si Mo Mo Mo Mo Mo Mo Si Si Mo Mo Mo Mo Mo Mo", "substrate_atoms": 55, "positions_from_the_learned_potential_A": [[-8.1, 0.93, 6.87], [-9.71, 1.87, 9.29], [-8.09, 0.93, 11.9], [-9.78, 1.91, 14.42], [-8.3, 1.31, 16.89], [-9.72, 3.74, 6.87], [-11.33, 4.67, 9.29], [-9.71, 3.74, 11.9], [-11.39, 4.74, 14.4], [-9.66, 4.13, 16.89], [-4.87, 0.93, 6.87], [-6.47, 1.87, 9.29], [-4.85, 0.93, 11.9], [-6.37, 1.83, 14.61], [-4.38, 0.64, 17.35], [-6.48, 3.74, 6.87], [-8.09, 4.67, 9.29], [-6.47, 3.74, 11.9], [-8.03, 4.67, 14.48], [-6.47, 3.88, 17.24], [-8.1, 6.54, 6.87], [-8.09, -0.94, 9.29], [-8.09, 6.54, 11.9], [-8.02, -0.92, 14.41], [-6.81, -1.47, 17.34], [-1.63, 0.93, 6.87], [-3.24, 1.87, 9.29], [-1.62, 0.93, 11.9], [-3.23, 1.78, 14.39], [-1.48, 0.85, 16.86], [-3.25, 3.74, 6.87], [-4.85, 4.67, 9.29], [-3.24, 3.74, 11.9], [-4.86, 4.58, 14.39], [-3.32, 3.4, 16.92], [-4.87, 6.54, 6.87], [-4.85, -0.94, 9.29], [-4.85, 6.54, 11.9], [-4.83, -1.0, 14.52], [-4.53, 6.22, 16.89], [-9.72, -1.87, 6.87], [-11.33, -0.94, 9.29], [-9.71, -1.87, 11.9], [-11.36, -0.81, 14.4], [-9.73, -1.65, 16.84], [-11.34, 0.93, 6.87], [-1.62, 4.67, 9.29], [-11.33, 0.93, 11.9], [-1.64, 4.74, 14.58], [-11.51, 0.76, 17.38], [-1.63, 6.54, 6.87], [-3.24, 7.47, 9.29], [-1.62, 6.54, 11.9], [-3.19, 7.44, 14.37], [-12.62, 4.01, 17.36], [-4.66, 4.88, 31.53], [-3.8, 0.84, 31.53], [-2.78, 3.31, 30.91], [-1.37, 0.56, 30.91], [-5.05, 7.07, 29.99], [-5.58, -0.4, 29.99], [-3.47, 1.65, 29.12], [-0.7, 2.21, 29.12], [-1.68, -0.17, 28.3], [-6.8, 5.91, 28.3], [-4.17, -0.05, 27.44], [-4.31, 5.78, 27.44], [-2.08, 1.93, 26.57], [-4.24, 2.87, 26.57], [-6.46, 6.72, 25.71], [-3.63, 7.42, 25.71], [-4.64, 4.97, 24.84], [-3.83, 0.76, 24.84], [-2.82, 3.22, 23.99], [-1.33, 0.65, 23.98], [-5.04, 7.09, 23.13], [-5.59, -0.41, 23.15], [-3.5, 1.58, 22.26], [-0.67, 2.28, 22.24], [-1.67, -0.15, 21.43], [-6.8, 5.95, 21.49], [-4.18, -0.04, 20.5], [-4.31, 5.83, 20.52], [-2.1, 1.98, 19.62], [-4.28, 2.87, 19.74], [-6.44, 6.5, 18.92], [-3.61, 7.64, 18.93], [-7.36, -1.66, 31.53], [-8.12, 2.71, 31.53], [-7.1, 5.17, 30.91], [-5.68, 2.43, 30.91], [-7.74, 0.53, 29.99], [-9.9, 1.47, 29.99], [-7.78, 3.52, 29.12], [-5.01, 4.08, 29.12], [-5.99, 1.7, 28.3], [-9.5, -0.63, 28.3], [-8.49, 1.82, 27.44], [-7.0, -0.76, 27.44], [-6.4, 3.8, 26.57], [-8.55, 4.74, 26.57], [-9.16, 0.18, 25.71], [-6.33, 0.88, 25.71], [-7.34, -1.57, 24.84], [-8.15, 2.63, 24.84], [-7.14, 5.08, 24.0], [-5.65, 2.52, 24.0], [-7.75, 0.51, 23.14], [-9.91, 1.45, 23.13], [-7.83, 3.41, 22.32], [-4.96, 4.19, 22.32], [-5.99, 1.65, 21.49], [-9.5, -0.67, 21.44], [-8.48, 1.77, 20.54], [-6.99, -0.77, 20.49], [-6.4, 3.81, 20.0], [-8.52, 4.72, 19.74], [-9.19, -0.05, 18.95], [-6.38, 1.14, 18.92], [-11.68, 0.21, 31.53], [-12.43, 4.58, 31.53], [-9.79, -1.37, 30.91], [-10.0, 4.29, 30.91], [-12.06, 2.4, 29.99], [-2.89, 6.14, 29.99], [-12.1, 5.39, 29.12], [-9.33, 5.95, 29.12], [-10.31, 3.56, 28.3], [-2.48, 4.04, 28.3], [-1.47, 6.49, 27.44], [-11.32, 1.11, 27.44], [-10.71, 5.67, 26.57], [-11.25, -1.8, 26.57], [-2.15, 4.85, 25.71], [-10.65, 2.75, 25.71], [-11.66, 0.3, 24.84], [-12.46, 4.5, 24.84], [-9.84, -1.46, 23.98], [-9.98, 4.38, 23.99], [-12.06, 2.4, 23.13], [-2.88, 6.14, 23.13], [-12.12, 5.31, 22.24], [-9.3, 6.01, 22.26], [-10.3, 3.56, 21.44], [-2.49, 4.04, 21.42], [-1.47, 6.46, 20.49], [-11.33, 1.12, 20.51], [-10.7, 5.61, 19.61], [-11.25, -1.81, 19.61], [-2.32, 4.8, 18.87], [-10.47, 2.79, 18.9]], "relaxed_positions_A": [[-8.1, 0.93, 6.87], [-9.71, 1.87, 9.29], [-8.09, 0.93, 11.9], [-9.81, 1.88, 14.4], [-8.2, 1.17, 16.7], [-9.72, 3.74, 6.87], [-11.33, 4.67, 9.29], [-9.71, 3.74, 11.9], [-11.42, 4.71, 14.42], [-9.68, 4.06, 16.86], [-4.87, 0.93, 6.87], [-6.47, 1.87, 9.29], [-4.85, 0.93, 11.9], [-6.34, 1.85, 14.54], [-4.44, 0.69, 17.39], [-6.48, 3.74, 6.87], [-8.09, 4.67, 9.29], [-6.47, 3.74, 11.9], [-8.01, 4.65, 14.5], [-6.47, 3.84, 17.26], [-8.1, 6.54, 6.87], [-8.09, -0.94, 9.29], [-8.09, 6.54, 11.9], [-8.04, -1.02, 14.39], [-6.8, -1.53, 17.34], [-1.63, 0.93, 6.87], [-3.24, 1.87, 9.29], [-1.62, 0.93, 11.9], [-3.24, 1.73, 14.44], [-1.48, 0.85, 16.9], [-3.25, 3.74, 6.87], [-4.85, 4.67, 9.29], [-3.24, 3.74, 11.9], [-4.87, 4.59, 14.38], [-3.33, 3.44, 16.92], [-4.87, 6.54, 6.87], [-4.85, -0.94, 9.29], [-4.85, 6.54, 11.9], [-4.9, -0.98, 14.51], [-4.65, 6.27, 16.8], [-9.72, -1.87, 6.87], [-11.33, -0.94, 9.29], [-9.71, -1.87, 11.9], [-11.35, -0.83, 14.45], [-9.72, -1.65, 16.89], [-11.34, 0.93, 6.87], [-1.62, 4.67, 9.29], [-11.33, 0.93, 11.9], [-1.63, 4.71, 14.55], [-11.49, 0.79, 17.37], [-1.63, 6.54, 6.87], [-3.24, 7.47, 9.29], [-1.62, 6.54, 11.9], [-3.2, 7.43, 14.37], [-12.65, 4.01, 17.35], [-4.67, 4.91, 31.6], [-3.81, 0.86, 31.6], [-2.79, 3.33, 30.98], [-1.37, 0.58, 30.98], [-5.05, 7.09, 30.06], [-5.59, -0.38, 30.05], [-3.47, 1.67, 29.18], [-0.7, 2.24, 29.19], [-1.68, -0.15, 28.37], [-6.81, 5.93, 28.37], [-4.18, -0.03, 27.51], [-4.31, 5.81, 27.51], [-2.09, 1.96, 26.64], [-4.25, 2.89, 26.64], [-6.47, 6.74, 25.78], [-3.64, 7.44, 25.78], [-4.65, 4.99, 24.91], [-3.84, 0.79, 24.91], [-2.82, 3.24, 24.05], [-1.34, 0.67, 24.04], [-5.04, 7.12, 23.19], [-5.59, -0.38, 23.21], [-3.51, 1.61, 22.3], [-0.67, 2.3, 22.28], [-1.67, -0.11, 21.44], [-6.81, 5.98, 21.54], [-4.19, -0.01, 20.54], [-4.32, 5.87, 20.56], [-2.12, 2.0, 19.64], [-4.29, 2.95, 19.73], [-6.42, 6.51, 18.95], [-3.64, 7.61, 18.95], [-7.37, -1.63, 31.6], [-8.12, 2.73, 31.6], [-7.1, 5.2, 30.98], [-5.69, 2.45, 30.98], [-7.75, 0.55, 30.06], [-9.91, 1.49, 30.05], [-7.79, 3.54, 29.18], [-5.02, 4.1, 29.19], [-6.0, 1.72, 28.37], [-9.5, -0.61, 28.37], [-8.49, 1.84, 27.51], [-7.01, -0.73, 27.51], [-6.4, 3.82, 26.64], [-8.56, 4.76, 26.64], [-9.17, 0.2, 25.78], [-6.34, 0.91, 25.78], [-7.35, -1.55, 24.91], [-8.16, 2.65, 24.91], [-7.15, 5.11, 24.06], [-5.66, 2.54, 24.05], [-7.77, 0.53, 23.2], [-9.92, 1.47, 23.2], [-7.85, 3.44, 22.38], [-4.95, 4.21, 22.38], [-5.99, 1.66, 21.52], [-9.52, -0.67, 21.45], [-8.49, 1.75, 20.63], [-6.99, -0.74, 20.54], [-6.42, 3.82, 20.07], [-8.53, 4.72, 19.73], [-9.16, 0.03, 18.96], [-6.51, 1.22, 18.93], [-11.68, 0.24, 31.6], [-12.44, 4.6, 31.6], [-9.8, -1.34, 30.98], [-10.0, 4.32, 30.98], [-12.06, 2.42, 30.06], [-2.89, 6.16, 30.05], [-12.1, 5.41, 29.18], [-9.33, 5.97, 29.19], [-10.31, 3.59, 28.37], [-2.49, 4.06, 28.37], [-1.48, 6.51, 27.51], [-11.32, 1.13, 27.51], [-10.72, 5.69, 26.64], [-11.26, -1.78, 26.64], [-2.16, 4.87, 25.78], [-10.65, 2.77, 25.78], [-11.66, 0.32, 24.91], [-12.47, 4.52, 24.91], [-9.85, -1.44, 24.03], [-9.99, 4.41, 24.05], [-12.07, 2.42, 23.19], [-2.89, 6.17, 23.19], [-12.14, 5.33, 22.29], [-9.3, 6.04, 22.3], [-10.31, 3.59, 21.47], [-2.5, 4.06, 21.46], [-1.47, 6.48, 20.52], [-11.33, 1.16, 20.55], [-10.7, 5.64, 19.66], [-11.26, -1.79, 19.6], [-2.31, 4.81, 18.9], [-10.43, 2.79, 18.93]], "largest_force_eV_per_A": 0.052}, "run_times": ["structure search with the learned potential PET-MAD and D3 (151 atoms): 312 s on 16 vCPUs (AMD EPYC).", "r²SCAN+rVV10 relaxation of a slab in our DFT code, 7 runs (55 to 151 atoms): 29 to 625 s each on 16 vCPUs (AMD EPYC).", "r²SCAN+rVV10 single point of a slab in our DFT code, 3 runs (151 atoms): 217 to 225 s each on 60 vCPUs (Intel Xeon).", "r²SCAN+rVV10 single point of a slab in our DFT code, 4 runs (55 to 96 atoms): 42 to 166 s each on 16 vCPUs (AMD EPYC, Intel Xeon)."]}